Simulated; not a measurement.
{"formula": "Co2GeSi", "space_group": "P2_1", "property": "orbital make-up of the electronic states", "method": {"name": "r²SCAN, with Löwdin's projections of the states", "program": "our DFT code", "known_error": "In our tests on 61 crystals, our DFT code and VASP agreed within 0.05 eV on a centre and 1 point on a share nine times in ten, but another choice of orbitals often changes a share by 10 to 60% of itself, and typically moves a centre by 0.1 eV, or by 0.3 for an early metal's d and 0.7 for a metal's p."}, "notes": ["Our DFT code projects the states on free atoms' orbitals, made orthogonal by Löwdin's method, and our own script averages over energy, so counts and shares are approximate.", "A shell's centre is the mean energy of the middle 80% of its filled states, over all its element's atoms, and its marks are the means around their 10% and 90% points. Its count includes its share of the bonds, so a formally empty shell has one too.", "Energies are from the Fermi level, and states are counted down to −12 eV, or −17 for Ge 4s, Ge 4p and Si 3p. A shell may have gaps between its marks, so its centre is a mean and needn't be a level. Weight in a distant band can pull a mark far out, and the centre too.", "Densities of states are of both spins, and are converged to about 5%, except beside narrow peaks and in dips. Those at the Fermi level are averaged over about 0.1 eV, so beside a steep edge they take in its tail.", "The rest of the states lies in shells that aren't named, such as most elements' outer s, or in no orbital, as between the atoms. Most metals' empty p shells aren't projected on, so their neighbours' counts and shares take in part of that weight.", "The remaining notes are on the crystal's structure and ground state.", "r²SCAN puts the magnetic metals Cr, Fe and Co too low in energy beside many of their compounds, so one that has been made can seem unstable, most of all where that element is among its competing phases."], "structure": {"cell": {"a": 4.477, "b": 4.479, "c": 4.49, "beta": 90.57}, "sites": [["Co", "2a", 0.1372, 0, 0.3854], ["Co", "2a", 0.3542, 0.2816, 0.8968], ["Ge", "2a", 0.3398, 0.4851, 0.4057], ["Si", "2a", 0.1556, 0.8008, 0.9129]], "relaxed_in": "r²SCAN", "starting_structure": "a calculated one from the Materials Project"}, "values": {"filled_shells": {"Co 3d": {"electrons_per_atom": 8.1, "centre_eV": -2.03, "lower_mark_eV": -4.3, "upper_mark_eV": -0.5}, "Ge 4s": {"electrons_per_atom": 1.3, "centre_eV": -9.88, "lower_mark_eV": -13.1, "upper_mark_eV": -4.4}, "Ge 4p": {"electrons_per_atom": 2.9, "centre_eV": -5.23, "lower_mark_eV": -10.1, "upper_mark_eV": -2.0}, "Si 3p": {"electrons_per_atom": 2.8, "centre_eV": -5.14, "lower_mark_eV": -10.2, "upper_mark_eV": -2.1}}, "states_at_the_fermi_level_per_eV_per_atom": 0.19, "mean_states_per_eV_per_atom_in_ranges_from_the_fermi_level": {"−1.5 to 0 eV": 1.14, "−0.3 to 0 eV": 0.9, "0 to 0.3 eV": 0.11, "0 to 1.5 eV": 0.33}, "shares_at_the_fermi_level_percent": {"Co 3d": 85, "Ge 4p": 5, "Si 3p": 5, "Ge 4s": 1, "the rest": 3}, "states_at_the_fermi_level_per_eV_per_atom_of_its_element": {"Co 3d": 0.32, "Ge 4s": 0.008, "Ge 4p": 0.041, "Si 3p": 0.04}}, "ground_state": {"method": "r²SCAN", "program": "our DFT code", "energy_above_hull_meV_per_atom": 70, "magnetic_order": "none"}, "notes_on_the_results": {"notes": ["Within 1.5 eV of the Fermi level the density of states, per eV and atom and averaged over about 0.1 eV, is highest (1.57) at −1.25 eV. Within 1.5 eV of the Fermi level it is lowest (0.10) at +0.15 eV."]}, "run_times": {"this_property": ["Our DFT code, r²SCAN single point with density of states (8 atoms, 8×8×8 k-mesh, 15×15×15 k-mesh for the density of states): 59 s on 16 vCPUs (AMD EPYC)."]}}